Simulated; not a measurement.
{"formula": "MgH2Se2O8", "space_group": "P2_1/c", "property": "Bader charges", "method": {"name": "r²SCAN, with Bader's analysis of the density", "program": "our DFT code", "known_error": "In our tests on over 100 crystals, our DFT code's and VASP's mean charges of an element differed by 0.01 e in the median, and by about 0.3 e at most, in perchlorates, where our DFT code's match a calculation with all the electrons."}, "notes": ["Sites are numbered by element in the order of the structure's list, and are given only where an element's atoms differ by 0.05 e or more.", "A Bader charge is not an oxidation state: in a salt it's usually smaller, and in an alloy it also counts how the atoms share the space.", "Our own script averages the atoms' charges, and gives any maximum of the density on a bond between two like atoms of a non-metal or metalloid to those atoms.", "The remaining notes are on the crystal's structure and ground state.", "The gap in r²SCAN is typically 20 to 30% too narrow, by our tests."], "structure": {"cell": {"a": 5.096, "b": 8.629, "c": 8.284, "beta": 118.62}, "sites": [["Mg", "2a", 0, 0, 0], ["H", "4e", 0.4318, 0.0111, 0.6408], ["Se", "4e", 0.3322, 0.6819, 0.2806], ["O", "4e", 0.0505, 0.6295, 0.3068], ["O", "4e", 0.3067, 0.6366, 0.7183], ["O", "4e", 0.3118, 0.5856, 0.0928], ["O", "4e", 0.3458, 0.1468, 0.0419]], "relaxed_in": "r²SCAN", "starting_structure": "a measured one from the Crystallography Open Database"}, "values": {"mean_charges_e": {"Mg": 1.79, "H": 0.66, "Se": 3.02, "O": -1.14}, "charges_of_unlike_sites_e": {"O1": -1.14, "O2": -1.18, "O3": -1.1, "O4": -1.15}, "mean_basin_volumes_Å3": {"Mg": 4.7, "H": 1.6, "Se": 8.2, "O": 16.7}}, "ground_state": {"method": "r²SCAN", "program": "our DFT code", "energy_above_hull_meV_per_atom": 9, "magnetic_order": "none"}, "run_times": {"this_property": ["Our DFT code, r²SCAN single point with Bader charges (26 atoms, 120 k-points): 15 s on 16 vCPUs (AMD EPYC)."]}}